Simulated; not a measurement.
{"formula": "LiTa2H6", "space_group": "C2/m", "property": "electric field gradients and quadrupole couplings", "method": {"name": "r²SCAN", "program": "dft", "known_error": "In our tests on 74 crystals, 83 quadrupole couplings of various elements lay typically 10% from the measured ones, and within 25% four times in five, though small ones can be far off."}, "notes": ["The gradients are for atoms at rest. Vzz is the tensor's principal value of largest size. A coupling is the size of eQVzz/h, for the isotope's tabulated quadrupole moment Q (Stone, IAEA, INDC(NDS)-0833, 2021). A site's number counts its element's sites in the structure's order.", "Spin–orbit coupling is left out, which can move the gradients at and beside Ta. In our tests it moved some heavy elements' by next to nothing, and Bi's in Bi₂Se₃ by over half.", "Our tests had no ²H."], "caution": "Some of these results are doubtful; see the notes after them.", "structure": {"cell": {"a": 5.513, "b": 3.09, "c": 8.28, "beta": 102.97}, "sites": [["Li", "2a", 0, 0, 0], ["Ta", "4i", 0.2213, 0, 0.668], ["H", "4i", 0.1372, 0, 0.4191], ["H", "4i", 0.2971, 0, 0.8944], ["H", "4i", 0.4209, 0, 0.2479]], "relaxed_in": "r²SCAN", "starting_structure": "a calculated one from the Alexandria database"}, "values": {"sites": {"Li": {"Vzz_1e21_V_per_m2": -0.05, "asymmetry": 0.04, "Vzz_axis": "at 60° to the line to its nearest atom, an H", "isotope": "7Li", "quadrupole_coupling_size_MHz": 0.044, "highest_NQR_line_MHz": 0.022}, "Ta": {"Vzz_1e21_V_per_m2": 2.73, "asymmetry": 0.39, "isotope": "181Ta", "quadrupole_coupling_size_MHz": 209, "highest_NQR_line_MHz": 44.1}, "H1": {"Vzz_1e21_V_per_m2": -0.16, "asymmetry": 0.09, "isotope": "2H", "quadrupole_coupling_size_MHz": 0.011, "highest_NQR_line_MHz": 0.008}, "H2": {"Vzz_1e21_V_per_m2": 0.79, "asymmetry": 0.0, "isotope": "2H", "quadrupole_coupling_size_MHz": 0.054, "highest_NQR_line_MHz": 0.041}, "H3": {"Vzz_1e21_V_per_m2": -0.6, "asymmetry": 0.01, "isotope": "2H", "quadrupole_coupling_size_MHz": 0.042, "highest_NQR_line_MHz": 0.031}}}, "ground_state": {"method": "r²SCAN", "program": "dft", "energy_above_hull_meV_per_atom": 0, "magnetic_order": "none"}, "notes_on_the_results": {"notes": ["At Ta, H1, H2 and H3, a coarser mesh of k-points may change the gradient by up to a quarter, or by 0.04 × 10²¹ V/m² where it is small."]}, "run_times": {"this_property": ["r²SCAN single point with electric field gradients, 2 runs (9 atoms): 10 s (2,880 k-points) and 18 s (6,084 k-points) on 16 vCPUs (Intel Xeon)."]}}